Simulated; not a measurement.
{"formula": "Tl3MnCl7", "space_group": "P4/mbm", "property": "Bader charges", "method": {"name": "r²SCAN+U+rVV10 (U = 1.7 eV on Mn), with Bader's analysis of the density", "program": "our DFT code", "known_error": "In our tests on over 100 crystals, our DFT code's and VASP's mean charges of an element differed by 0.01 e in the median, and by about 0.3 e at most, in perchlorates, where our DFT code's match a calculation with all the electrons."}, "notes": ["Sites are numbered by element in the order of the structure's list, and are given only where an element's atoms differ by 0.05 e or more.", "A Bader charge is not an oxidation state: in a salt it's usually smaller, and in an alloy it also counts how the atoms share the space.", "Our own script averages the atoms' charges, and gives any maximum of the density on a bond between two like atoms of a non-metal or metalloid to those atoms.", "The values leave out spin–orbit coupling.", "The remaining notes are on the crystal's structure and ground state.", "In our tests on five chlorides and bromides, the gap in r²SCAN with a U was up to 1.5 eV too narrow.", "r²SCAN+U+rVV10 can choose the wrong magnetic order, or give one to a crystal that really has none."], "values": {"mean_charges_e": {"Tl": 0.81, "Mn": 1.64, "Cl": -0.58}, "charges_of_unlike_sites_e": {"Cl1": -0.75, "Cl2": -0.55, "Cl3": -0.55}, "mean_basin_volumes_Å3": {"Tl": 30.6, "Mn": 8.2, "Cl": 27.5}}, "structure": {"cell": {"a": 9.353, "c": 6.682}, "sites": [["Tl", "2a", 0, 0, 0], ["Tl", "4h", 0.176, 0.676, 0.5], ["Mn", "2d", 0, 0.5, 0], ["Cl", "2b", 0, 0, 0.5], ["Cl", "4g", 0.1714, 0.6714, 0], ["Cl", "8k", 0.3798, 0.8798, 0.2464]], "relaxed_in": "r²SCAN+U+rVV10 (U = 1.7 eV on Mn)", "starting_structure": "a calculated one from the Alexandria database"}, "ground_state": {"method": "r²SCAN+U+rVV10", "program": "our DFT code", "energy_above_hull_meV_per_atom": 103, "magnetic_order": "ferromagnetic"}, "run_times": {"this_property": ["Our DFT code, r²SCAN+U+rVV10 single point with Bader charges (22 atoms, 72 k-points, spin-polarised): 69 s on 16 vCPUs (Intel Xeon)."]}}